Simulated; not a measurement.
{"title": "Selective deposition: binding and first reactions of HfCl₄ [hafnium tetrachloride] on Si(110), with one H on each top Si atom", "notation": "A star marks what is bound to the surface.", "series": [{"series": "Selective deposition: HfCl₄ [hafnium tetrachloride] on each surface", "what_changes": "the surface"}, {"series": "Selective deposition: each precursor on Si(110), with one H on each top Si atom", "what_changes": "the precursor"}], "method": {"slab": "The slab was cut from the bulk crystal, with 5 atomic layers and an H-capped back. The lowest layer and its H are held. For this record DFT relaxed all but the 24 held atoms of the slab's 84 (Si₆₀H₂₄), in a periodic cell of 11.53 by 10.87 Å at 90° (1.25 nm²) that is 27.5 Å high.", "dft": "Plane-wave PAW DFT, with a cutoff of 510 eV (around which the plane waves fade out), a 2×2 mesh of k-points shifted from Γ by 0.5 and 0.5 of a step, Gaussian smearing of 0.01 eV and a dipole correction. Each gas is one molecule in a box, at the same cutoff. Structures were converged on r²SCAN+rVV10's own forces, to 0.03 eV/Å unless a doubt says otherwise, by our optimiser, in which a learned potential only chooses the next point. Each energy is then a single point with a search for lower electronic states, magnetic ones included. The values in HSE06-D3(BJ), optB88-vdW, rev-vdW-DF2 and ωB97M-V are such single points on r²SCAN+rVV10's structures, and not those methods' own minima or saddles.", "search_for_poses": "Poses of the whole molecule were proposed by the learned potential PET-MAD-S 1.6.0 and another learned potential, from 208 starts and by brief heating. DFT relaxed 6 of the lowest. The bound state is the lowest that stayed whole, of those and of the reactions' own starts, and a lower one may exist.", "search_for_reactions": "The sorts of reaction were chosen by rule, from the molecule's groups and the face's sites. Each was searched with the potential PET-MAD (PET-MAD-S 1.6, learned from r²SCAN without spin), with D3(BJ) added, from many docked starts at a few sites of each kind and from the lowest poses, by climbing from half-made bonds and by driving them. A second search with a learned potential proposed further paths. DFT followed the likeliest paths of the likeliest sorts, going by their tops and by how firmly their products are held. A product is its own path's, and a lower one may lie at another site. A saddle has a negative curvature in DFT, and was followed down on both sides. No barrier was searched for between the gas, the bound state and a path's own start. A lower path, or another reaction altogether, may exist.", "warnings": "The optimiser's points go through the program's interface for dynamics, which can warn of a trajectory's energy whenever the search jumps to an unrelated structure. A real change of electronic state at a given structure shows against its single point, and is then listed as a doubt.", "states": "All of these are r²SCAN+rVV10's, unless a key names another method. An atom's number is its place in the cell, and a bonded neighbour is any atom within about 1.3 times the sum of the covalent radii, which at a saddle can be a mere contact. Energies count from the surface before the step, with any arriving gas far away. An imaginary wavenumber is from DFT's curvature along a direction that the optimiser's model gave, so its size is a lower limit. Bader's charges are left out where their basins were doubtful, and on a slab with covalent bonds between like atoms, where their signs can mislead. Löwdin's are on another scale, and are too positive by the electrons that their orbitals miss, as their mean shows. A slab's gap and edges are those of the whole thin slab at its k-points, surface states and underside included, so they aren't the material's own. Those points omit Γ, so they can overstate even the slab's gap, and serve only to compare states. Where a molecule has no bound empty level, its LUMO is a state of its box. The dipole is the whole cell's, and is positive where its positive end is on top. Lists of vibrations hold the other atoms still, and so can give a smaller imaginary one. Positions are those of the molecule and the atoms that hold it, with the vacuum along +z."}, "known_errors": ["This method's transition states missed our check against measurements: r²SCAN+rVV10 put 18 of 19, mostly of small molecules on silicon and metals, lower against the gas than experiments do, and was off by 0.38 eV on average (76% of their mean size, or 3.7 decades in a rate at 250 °C), and rev-vdW-DF2 by 0.30 eV (59%). A second check judged r²SCAN+rVV10's mean errors by pass marks that we fixed beforehand. Its measurements are mostly of small molecules, and its desorptions mostly of weakly bound ones, near 200 K. The 55 free-energy barriers to desorption from metals were 22% off, mostly too high, which passes, but is no better than guessing one value for all (rev-vdW-DF2 was 30% off, mostly too low, and misses). Without Au and Ag r²SCAN+rVV10's error is 32%, which would miss. The 31 on bare oxides and graphite were 18% off, which passes (rev-vdW-DF2 was 29% off, and misses). The 20 prefactors of desorption were 1.5 decades off, mostly too high, which only just passes, but is no better than guessing one value for all. The 16 free-energy barriers to a first reaction on metals were 26% off, mostly too low, which misses (rev-vdW-DF2 was 26% off, mostly too low, and misses). The 14 free-energy barriers to a layer's decomposition on metals were 51% off, mostly too high, which misses, and is no better than guessing one value for all (rev-vdW-DF2 was 50% off, and misses). The worst was four times too high, in a perfect layer that left its fragments no free site, and 3 more layers gave no value. The 10 chances that a precursor reacts at a collision were 4.2 decades off, too high in 8, which misses, and is no better than guessing one value for all (rev-vdW-DF2 was 4.0 decades off, too high in 8, and misses). About half of those references are our estimates from the dose that saturates a face, whereas the calculation is for its best site. The 12 chances that H₂ or CH₄ reacts at a collision with a metal were 1.6 decades off, too high in 12, which passes (rev-vdW-DF2 was 1.0 decades off, too high in 10, and passes). The 43 full layers' densities were 27% off, which misses. On metals the outcome was right for 42 of 43 molecules that react on heating, and 18 of 27 that leave whole, which misses. Another 5 of its slowest cases hadn't ended. No rate was checked for a precursor of Mo, Ru or Hf, on a native oxide, or for any precursor on a layer.", "In r²SCAN+rVV10, 39 bound states moved by 0.02 eV on average (1% of the binding), and by 0.2 eV at most. The tops of 34 fastest reactions moved by 0.11 eV (11% of the barrier): four were lower by 0.1 to 0.5 eV, and three were higher, the worst by 0.8 and 1.2 eV. Once a slower reaction's top fell by 0.5 eV, which made it the fastest. Both searches share their potentials and their rules for sites, so they can miss the same path.", "Outside the rates, energies are electronic ones, extrapolated to no smearing, with no zero-point, thermal or entropy terms and no spin–orbit coupling. They hold for this slab and coverage, and the slab's size wasn't varied for this case.", "The face is one ideal slab, without steps, defects or impurities other than any that its description names, and it carries one such molecule in each cell.", "These are calculated steps on ideal slabs, and no forecast of whether or where a film grows, even where the methods agree. A rule that we built on such steps called 22 of 50 published cases of selective deposition rightly (44%), where always saying “no selectivity” gets 25."], "binding": {"value": {"quantity": "adsorption energy, which is negative where it binds. With its sign turned it's the barrier to desorption, if none lies in the way of adsorption", "eV": {"r²SCAN+rVV10": -0.37, "HSE06-D3(BJ)": -0.53, "optB88-vdW": -0.5, "rev-vdW-DF2": -0.36, "ωB97M-V": -0.46}, "agreement": "The slab's 5 methods with dispersion agree on the sign, and span 0.17 eV, or 46% of r²SCAN+rVV10's value."}, "relaxed_poses_above_the_lowest_in_r²SCAN+rVV10_eV": "0.00, 0.00, 0.03, 0.03, 0.03, 0.04. These are the relaxations' own energies, before any search for a lower magnetic state.", "held_by": "no bond or hydrogen bond, going by distances", "shortest_distances_Å": {"its Hf to the face's H": 3.06}, "states": {"the surface alone": {"bonded_neighbours_Å": {"Si51": "H75 1.50, Si60 2.34, Si58 2.34, Si48 2.35", "H84": "Si60 1.50"}, "loewdin_charges_e": {"Si51": 0.14, "H84": -0.05, "mean of all atoms": 0.04}, "gap_eV": {"r²SCAN+rVV10": 2.07, "HSE06-D3(BJ)": 2.5}, "band_edges_from_the_vacuum_eV": {"r²SCAN+rVV10": {"highest_filled": -5.3, "lowest_empty": -3.23}, "HSE06-D3(BJ)": {"highest_filled": -5.52, "lowest_empty": -3.02}}, "dipole_e_Å": 0.0}, "the free molecule": {"bonded_neighbours_Å": {"Hf85": "Cl89 2.30, Cl86 2.30, Cl88 2.30, Cl87 2.30", "Cl89": "Hf85 2.30"}, "loewdin_charges_e": {"Hf85": 1.18, "Cl89": -0.25, "mean of all atoms": 0.04}, "homo_lumo_gap_eV": {"r²SCAN+rVV10": 5.88, "HSE06-D3(BJ)": 6.82}}, "the bound molecule": {"bonded_neighbours_Å": {"Si51": "H75 1.49, Si58 2.35, Si60 2.35, Si48 2.35", "H84": "Si60 1.50", "Hf85": "Cl86 2.30, Cl87 2.30, Cl89 2.31, Cl88 2.31", "Cl89": "Hf85 2.31"}, "loewdin_charges_e": {"Si51": 0.14, "H84": -0.09, "Hf85": 1.17, "Cl89": -0.25, "mean of all atoms": 0.04}, "gap_eV": {"r²SCAN+rVV10": 2.07, "HSE06-D3(BJ)": 2.5}, "dipole_e_Å": -0.06}}, "vibrations": {"method": "r²SCAN+rVV10, harmonic, with imaginary wavenumbers written as negative", "moving_atoms": "Cl4Hf", "zero_point_energy_less_the_reactants_eV": 0.01, "wavenumbers_per_cm": [396, 390, 389, 379, 113, 113, 105, 102, 100, 43, 38, 26, 23, 16, 12]}, "positions_Å": "Si48 9.61 2.72 12.97; Si51 9.61 4.09 14.89; Si58 7.68 5.43 14.88; Si60 11.53 5.43 14.88; H75 9.61 3.20 16.09; H84 11.53 6.34 16.07; Hf85 11.53 6.54 19.13; Cl86 11.53 6.57 21.42; Cl87 11.53 8.73 18.42; Cl88 13.45 5.44 18.47; Cl89 9.62 5.43 18.47"}, "reactions": [{"sort": "a swap of its Cl for the hydrogen of the face's Si–H", "equation": "Si–H* + HfCl₄ → Si–Cl* + HfHCl₃", "reacting_bonds": {"where_the_path's_search_began": "at a SiH bonded to three Si", "bonds_to_form": ["Si52–Cl87", "Hf85–H76"], "bonds_to_break": ["Si52–H76"], "bonds_free_to_break_or_stay": ["Hf85–Cl87"]}, "outcome": "One saddle was found on the path.", "values": [{"quantity": "barrier, from the bound molecule to the highest saddle", "eV": {"r²SCAN+rVV10": 1.38, "HSE06-D3(BJ)": 1.3, "optB88-vdW": 1.36, "rev-vdW-DF2": 1.33, "ωB97M-V": 1.5}, "agreement": "The slab's 5 methods with dispersion span 0.20 eV, or 14% of r²SCAN+rVV10's value."}, {"quantity": "energy of the highest saddle, from the reactants apart", "eV": {"r²SCAN+rVV10": 1.01, "HSE06-D3(BJ)": 0.77, "optB88-vdW": 0.87, "rev-vdW-DF2": 0.97, "ωB97M-V": 1.04}, "agreement": "The slab's 5 methods with dispersion agree on the sign, and span 0.27 eV, or 27% of r²SCAN+rVV10's value."}, {"quantity": "reaction energy with all the products on the surface, from the reactants apart", "eV": {"r²SCAN+rVV10": 0.74, "HSE06-D3(BJ)": 0.51, "optB88-vdW": 0.59, "rev-vdW-DF2": 0.71, "ωB97M-V": 0.56}, "agreement": "The slab's 5 methods with dispersion agree on the sign, and span 0.23 eV, or 31% of r²SCAN+rVV10's value."}, {"quantity": "reaction energy with the by-product in the gas, from the reactants apart", "eV": {"r²SCAN+rVV10": 1.21, "HSE06-D3(BJ)": 1.1, "optB88-vdW": 1.12, "rev-vdW-DF2": 1.13, "ωB97M-V": 1.08}, "agreement": "The slab's 5 methods with dispersion agree on the sign, and span 0.13 eV, or 11% of r²SCAN+rVV10's value."}, {"quantity": "desorption energy of the by-product, which includes the surface's relaxation afterwards, with no barrier searched for", "eV": {"r²SCAN+rVV10": 0.47, "HSE06-D3(BJ)": 0.59, "optB88-vdW": 0.53, "rev-vdW-DF2": 0.41, "ωB97M-V": 0.52}, "agreement": "The slab's 5 methods with dispersion agree on the sign, and span 0.18 eV, or 38% of r²SCAN+rVV10's value."}], "states": [{"state": "the path's start", "is": "a minimum", "energy_eV": -0.37, "lengths_Å": {"Si52–Cl87": 4.84, "Hf85–H76": 3.06, "Si52–H76": 1.5, "Hf85–Cl87": 2.31}, "bonded_neighbours_Å": {"Si52": "H76 1.50, Si57 2.35, Si59 2.35, Si47 2.35", "H76": "Si52 1.50", "Hf85": "Cl88 2.30, Cl87 2.31, Cl89 2.31, Cl86 2.31", "Cl87": "Hf85 2.31"}, "loewdin_charges_e": {"Si52": 0.15, "H76": -0.09, "Hf85": 1.17, "Cl87": -0.25, "mean of all atoms": 0.04}, "gap_eV": {"r²SCAN+rVV10": 2.07, "HSE06-D3(BJ)": 2.5}, "dipole_e_Å": -0.06}, {"state": "the saddle", "is": "a saddle", "energy_eV": 1.01, "lengths_Å": {"Si52–Cl87": 2.59, "Hf85–H76": 1.92, "Si52–H76": 1.64, "Hf85–Cl87": 2.47}, "angles_deg": {"H76–Si52–Cl87": 69, "Hf85–Cl87–Si52": 81, "Si52–H76–Hf85": 136, "Cl87–Hf85–H76": 69}, "imaginary_wavenumber_per_cm": 87, "bonded_neighbours_Å": {"Si52": "H76 1.64, Si57 2.34, Si59 2.34, Si47 2.44, Cl87 2.59", "H76": "Si52 1.64, Hf85 1.92", "Hf85": "H76 1.92, Cl88 2.31, Cl86 2.31, Cl89 2.33, Cl87 2.47", "Cl87": "Hf85 2.47, Si52 2.59"}, "loewdin_charges_e": {"Si52": 0.3, "H76": -0.17, "Hf85": 1.12, "Cl87": -0.27, "mean of all atoms": 0.04}, "gap_eV": {"r²SCAN+rVV10": 1.9, "HSE06-D3(BJ)": 2.35}, "dipole_e_Å": -0.42}, {"state": "the path's end", "is": "a minimum", "energy_eV": 0.74, "lengths_Å": {"Si52–Cl87": 2.15, "Hf85–H76": 1.81, "Si52–H76": 2.94, "Hf85–Cl87": 2.82}, "bonded_neighbours_Å": {"Si52": "Cl87 2.15, Si59 2.34, Si57 2.34, Si47 2.37", "H76": "Hf85 1.81", "Hf85": "H76 1.81, Cl89 2.30, Cl88 2.32, Cl86 2.33, Cl87 2.82", "Cl87": "Si52 2.15, Hf85 2.82"}, "loewdin_charges_e": {"Si52": 0.33, "H76": -0.29, "Hf85": 1.11, "Cl87": -0.18, "mean of all atoms": 0.04}, "gap_eV": {"r²SCAN+rVV10": 2.07, "HSE06-D3(BJ)": 2.5}, "dipole_e_Å": -0.57}, {"state": "the surface after the step", "is": "a minimum", "lengths_Å": {"Si52–Cl87": 2.09}, "bonded_neighbours_Å": {"Si52": "Cl87 2.09, Si57 2.34, Si59 2.34, Si47 2.35", "Cl87": "Si52 2.09"}, "loewdin_charges_e": {"Si52": 0.37, "Cl87": -0.25, "mean of all atoms": 0.04}, "gap_eV": {"r²SCAN+rVV10": 2.07, "HSE06-D3(BJ)": 2.51}, "band_edges_from_the_vacuum_eV": {"r²SCAN+rVV10": {"highest_filled": -5.46, "lowest_empty": -3.39}, "HSE06-D3(BJ)": {"highest_filled": -5.7, "lowest_empty": -3.19}}, "dipole_e_Å": -0.11}, {"state": "the leaving gas", "is": "a molecule of HfHCl₃", "lengths_Å": {"Hf85–H76": 1.81}, "bonded_neighbours_Å": {"H76": "Hf85 1.81", "Hf85": "H76 1.81, Cl86 2.30, Cl89 2.30, Cl88 2.30"}, "loewdin_charges_e": {"H76": -0.25, "Hf85": 1.19, "mean of all atoms": 0.04}, "homo_lumo_gap_eV": {"r²SCAN+rVV10": 5.35, "HSE06-D3(BJ)": 6.31}}], "vibrations_at_its_top": {"method": "r²SCAN+rVV10, harmonic, with imaginary wavenumbers written as negative", "moving_atoms": "HCl4HfSi", "zero_point_energy_less_the_reactants_eV": 0.01, "wavenumbers_per_cm": [1741, 1139, 614, 392, 383, 374, 362, 348, 289, 247, 133, 125, 120, 104, 95, 60, 52, 25, 19, 15, -76]}, "positions_Å": {"the saddle": "Si47 9.61 8.18 13.10; Si52 9.60 9.74 14.97; Si57 7.62 10.97 14.82; Si59 11.60 10.95 14.85; H76 9.47 10.21 16.53; Hf85 9.90 9.47 18.25; Cl86 12.09 9.03 18.84; Cl87 9.65 7.69 16.56; Cl88 8.36 8.59 19.72; Cl89 9.70 11.76 18.69", "the surface after the step": "Si47 9.61 8.15 12.98; Si52 9.61 9.57 14.85; Si57 7.67 10.89 14.87; Si59 11.54 10.89 14.87; Cl87 9.61 8.45 16.61"}}, {"sort": "exchange of its Cl with the face's Si–H", "equation": "Si–H* + HfCl₄ → Si–HfCl₃* + HCl", "reacting_bonds": {"where_the_path's_search_began": "at a SiH bonded to three Si, with that group's own hydrogen", "bonds_to_form": ["H73–Cl87", "Hf85–Si49"], "bonds_to_break": ["Si49–H73"], "bonds_free_to_break_or_stay": ["Hf85–Cl87"]}, "outcome": "Two saddles were found on the path.", "values": [{"quantity": "barrier, from the bound molecule to the highest saddle", "eV": {"r²SCAN+rVV10": 2.1, "HSE06-D3(BJ)": 1.98, "optB88-vdW": 2.13, "rev-vdW-DF2": 2.06, "ωB97M-V": 2.21}, "agreement": "The slab's 5 methods with dispersion span 0.23 eV, or 11% of r²SCAN+rVV10's value."}, {"quantity": "energy of the highest saddle, from the reactants apart", "eV": {"r²SCAN+rVV10": 1.73, "HSE06-D3(BJ)": 1.45, "optB88-vdW": 1.63, "rev-vdW-DF2": 1.71, "ωB97M-V": 1.75}, "agreement": "The slab's 5 methods with dispersion agree on the sign, and span 0.30 eV, or 17% of r²SCAN+rVV10's value."}, {"quantity": "reaction energy with all the products on the surface, from the reactants apart", "eV": {"r²SCAN+rVV10": 1.42, "HSE06-D3(BJ)": 1.08, "optB88-vdW": 1.26, "rev-vdW-DF2": 1.35, "ωB97M-V": 1.37}, "agreement": "The slab's 5 methods with dispersion agree on the sign, and span 0.34 eV, or 24% of r²SCAN+rVV10's value."}, {"quantity": "reaction energy with the by-product in the gas, from the reactants apart", "eV": {"r²SCAN+rVV10": 1.62, "HSE06-D3(BJ)": 1.3, "optB88-vdW": 1.5, "rev-vdW-DF2": 1.54, "ωB97M-V": 1.58}, "agreement": "The slab's 5 methods with dispersion agree on the sign, and span 0.32 eV, or 20% of r²SCAN+rVV10's value."}, {"quantity": "desorption energy of the by-product, which includes the surface's relaxation afterwards, with no barrier searched for", "eV": {"r²SCAN+rVV10": 0.2, "HSE06-D3(BJ)": 0.22, "optB88-vdW": 0.24, "rev-vdW-DF2": 0.19, "ωB97M-V": 0.2}, "agreement": "The slab's 5 methods with dispersion agree on the sign, and span 0.05 eV, or 25% of r²SCAN+rVV10's value."}], "states": [{"state": "saddle 1", "is": "a saddle", "energy_eV": 1.73, "lengths_Å": {"H73–Cl87": 1.32, "Hf85–Si49": 2.74, "Si49–H73": 2.66, "Hf85–Cl87": 2.89}, "angles_deg": {"Si49–H73–Cl87": 146, "Hf85–Cl87–H73": 69, "H73–Si49–Hf85": 60, "Cl87–Hf85–Si49": 85}, "imaginary_wavenumber_per_cm": 131, "bonded_neighbours_Å": {"Si49": "Si58 2.37, Si56 2.37, Si46 2.40, Hf85 2.74", "H73": "Cl87 1.32", "Hf85": "Cl89 2.32, Cl86 2.32, Cl88 2.32, Cl87 2.89, Si49 2.74", "Cl87": "H73 1.32, Hf85 2.89"}, "loewdin_charges_e": {"Si49": -0.29, "H73": 0.23, "Hf85": 1.08, "Cl87": -0.09, "mean of all atoms": 0.04}, "gap_eV": {"r²SCAN+rVV10": 1.86, "HSE06-D3(BJ)": 2.33}, "dipole_e_Å": -0.27}, {"state": "the path's end", "is": "a minimum", "energy_eV": 1.42, "lengths_Å": {"H73–Cl87": 1.29, "Hf85–Si49": 2.66, "Si49–H73": 5.27, "Hf85–Cl87": 4.65}, "bonded_neighbours_Å": {"Si49": "Si58 2.37, Si56 2.37, Si46 2.37, Hf85 2.66", "H73": "Cl87 1.29", "Hf85": "Cl88 2.29, Cl89 2.31, Cl86 2.32, Si49 2.66", "Cl87": "H73 1.29"}, "loewdin_charges_e": {"Si49": -0.26, "H73": 0.26, "Hf85": 1.1, "Cl87": -0.19, "mean of all atoms": 0.04}, "gap_eV": {"r²SCAN+rVV10": 1.89, "HSE06-D3(BJ)": 2.36}, "dipole_e_Å": -0.16}, {"state": "the surface after the step", "is": "a minimum", "lengths_Å": {"Hf85–Si49": 2.67}, "bonded_neighbours_Å": {"Si49": "Si56 2.37, Si58 2.37, Si46 2.37, Hf85 2.67", "Hf85": "Cl86 2.30, Cl88 2.30, Cl89 2.31, Si49 2.67"}, "loewdin_charges_e": {"Si49": -0.26, "Hf85": 1.11, "mean of all atoms": 0.04}, "gap_eV": {"r²SCAN+rVV10": 1.93, "HSE06-D3(BJ)": 2.4}, "band_edges_from_the_vacuum_eV": {"r²SCAN+rVV10": {"highest_filled": -5.46, "lowest_empty": -3.52}, "HSE06-D3(BJ)": {"highest_filled": -5.68, "lowest_empty": -3.29}}, "dipole_e_Å": -0.12}]}], "other_sorts_that_were_searched": [{"sort": "scission of its Hf–Cl bond", "equation": "HfCl₄ → HfCl₃* + Cl*", "outcome": "The potential ranked it behind those above, so DFT didn't follow it."}], "rates": {"about": "Rates are by transition-state theory, from each named method's energies on r²SCAN+rVV10's structures, with a value for each temperature. The spread is the range of the methods' logarithms. rev-vdW-DF2 and optB88-vdW are close kin, so their agreement shows little. Gases are ideal, with their translation, rigid rotation, symmetry number and spin. Calculated vibrations are r²SCAN+rVV10's harmonic ones, of the whole molecule and of the surface's light atoms that it engages. A small imaginary one counts as real, and any under 50 cm⁻¹ is raised to that. Estimated vibrations come from a rule of ours, which turns a gas's rigid motions into soft vibrations and is fitted to calculated ones, so their prefactors are only typical ones. On 919 calculated states, most of them outside that fit, it misses the free energy's thermal part by 12% on average (about 13-fold in a rate at 280 °C), and by far more with bulky ligands, so it's shifted to match a like calculated state where there is one. Every site is taken to cover 0.2 nm², to match the calculated one, to ignore its neighbours and to trap each molecule that strikes it while it's empty. Desorption follows from that by detailed balance. “At once” marks a constant over kT/h, about 10¹³ s⁻¹, where this theory fails and no spread is given. A reaction's rate is how fast an unreacted site is converted for good, if that were its only reaction. A product can fall back until its by-product leaves, or until a further step uses it up, which is assumed to take a second. Only the time that a site spends unreacted is counted, so a rate can exceed that step's. The rate includes the wait for a molecule, so it can't exceed the collisions, and methods that all reach that limit may still differ on the barrier. Tunnelling, other conformers and a weakly bound molecule's free gliding are left out, so the spread isn't the whole error. These are single steps on an ideal face, and not rates of growth.", "celsius": [150, 250, 350, 450], "gas_pressure_Pa": 10, "log10_collisions_with_a_site_per_second": [4.2, 4.1, 4.1, 4.0], "the_whole_molecule": {"vibrations": "calculated", "entropy_of_adsorption_J_per_mol_K_at_250_C_and_1_bar": -157, "desorption": {"log10_rate_constant_per_second": {"r²SCAN+rVV10": ["at once", "at once", "at once", "at once"], "rev-vdW-DF2": ["at once", "at once", "at once", "at once"], "optB88-vdW": [11.5, 12.4, 13.0, "at once"], "HSE06-D3(BJ)": [11.1, 12.1, 12.7, 13.1], "ωB97M-V": [12.0, 12.8, "at once", "at once"]}}, "log10_share_of_sites_taken_if_it_did_not_react": {"r²SCAN+rVV10": [-8.8, -9.5, -9.9, -10.2], "rev-vdW-DF2": [-9.0, -9.6, -10.0, -10.3], "optB88-vdW": [-7.4, -8.3, -8.9, -9.3], "HSE06-D3(BJ)": [-6.9, -7.9, -8.6, -9.1], "ωB97M-V": [-7.8, -8.7, -9.2, -9.6], "spread": [2.1, 1.7, 1.4, 1.2]}}, "reactions": [{"equation": "Si–H* + HfCl₄ → Si–Cl* + HfHCl₃", "vibrations": "calculated", "over_its_transition_state_from_the_bound_molecule": {"log10_prefactor_per_second_at_250_C": 11.9, "arrhenius_activation_energy_eV_at_250_C": {"r²SCAN+rVV10": 1.37, "rev-vdW-DF2": 1.32, "optB88-vdW": 1.36, "HSE06-D3(BJ)": 1.3, "ωB97M-V": 1.49}, "log10_rate_constant_per_second": {"r²SCAN+rVV10": [-4.4, -1.3, 0.8, 2.4], "rev-vdW-DF2": [-3.8, -0.8, 1.3, 2.7], "optB88-vdW": [-4.3, -1.2, 0.9, 2.5], "HSE06-D3(BJ)": [-3.5, -0.6, 1.4, 2.9], "ωB97M-V": [-5.8, -2.4, -0.1, 1.6], "spread": [2.3, 1.8, 1.5, 1.3]}}, "log10_reverse_rate_constant_per_second": {"r²SCAN+rVV10": [8.7, 9.4, 9.8, 10.1], "rev-vdW-DF2": [8.9, 9.5, 9.9, 10.2], "optB88-vdW": [8.5, 9.2, 9.7, 10.0], "HSE06-D3(BJ)": [8.7, 9.4, 9.8, 10.1], "ωB97M-V": [6.2, 7.4, 8.1, 8.7], "spread": [2.7, 2.1, 1.8, 1.5]}, "desorption_of_its_by_product": {"log10_rate_constant_per_second": {"r²SCAN+rVV10": [12.8, "at once", "at once", "at once"], "rev-vdW-DF2": ["at once", "at once", "at once", "at once"], "optB88-vdW": [12.0, 13.0, "at once", "at once"], "HSE06-D3(BJ)": [11.2, 12.4, 13.1, "at once"], "ωB97M-V": [12.2, "at once", "at once", "at once"]}}, "log10_chance_that_a_colliding_molecule_reacts_before_it_leaves": {"r²SCAN+rVV10": [-17.4, -14.9, -13.2, -11.9], "rev-vdW-DF2": [-17.0, -14.5, -12.9, -11.6], "optB88-vdW": [-15.8, -13.6, -12.0, -10.9], "HSE06-D3(BJ)": [-14.6, -12.6, -11.3, -10.2], "ωB97M-V": [-17.8, -15.2, -13.4, -12.1], "spread": [3.2, 2.6, 2.1, 1.9]}, "log10_rate_per_site_per_second_if_it_were_the_only_reaction": {"r²SCAN+rVV10": [-13.3, -10.8, -9.1, -7.9], "rev-vdW-DF2": [-12.8, -10.4, -8.8, -7.6], "optB88-vdW": [-11.6, -9.5, -8.0, -6.9], "HSE06-D3(BJ)": [-10.5, -8.5, -7.2, -6.2], "ωB97M-V": [-13.6, -11.1, -9.3, -8.1], "spread": [3.1, 2.6, 2.1, 1.9]}}, {"equation": "Si–H* + HfCl₄ → Si–HfCl₃* + HCl", "vibrations": "calculated and estimated", "over_its_transition_state_from_the_bound_molecule": {"log10_prefactor_per_second_at_250_C": 11.9, "log10_rate_constant_per_second": {"r²SCAN+rVV10": [-13.1, -8.3, -5.0, -2.7], "rev-vdW-DF2": [-12.6, -7.9, -4.7, -2.4], "optB88-vdW": [-13.4, -8.5, -5.2, -2.9], "HSE06-D3(BJ)": [-11.6, -7.1, -4.1, -1.9], "ωB97M-V": [-14.3, -9.3, -5.9, -3.4], "spread": [2.7, 2.2, 1.8, 1.5]}}, "log10_rate_per_site_per_second_if_it_were_the_only_reaction": {"r²SCAN+rVV10": [-21.9, -17.8, -15.0, -12.9], "rev-vdW-DF2": [-21.6, -17.5, -14.7, -12.7], "optB88-vdW": [-20.7, -16.8, -14.1, -12.2], "HSE06-D3(BJ)": [-18.6, -15.1, -12.7, -10.9], "ωB97M-V": [-22.1, -18.0, -15.1, -13.0], "spread": [3.5, 2.9, 2.4, 2.1]}}]}, "run_times": ["placing of the adsorbate's starts, by geometry alone: 2 s on 4 vCPUs (Intel Xeon).", "relaxations with a learned potential, and not DFT, 2 runs (89 atoms): 2 to 25 s each on one shared H100.", "anneals by molecular dynamics, and relaxations with a learned potential, and not DFT, 3 runs (84 to 89 atoms): 38 to 71 s each on one shared H100.", "search for poses with the learned potential PET-MAD-S 1.6.0 and D3 (89 atoms): 884 s on 16 vCPUs (AMD EPYC).", "r²SCAN+rVV10 relaxation, with the learned potential PET-MAD choosing the steps, 13 runs (84 to 89 atoms): 28 to 135 s each on 16 vCPUs (AMD EPYC, Intel Xeon).", "r²SCAN+rVV10 single point, with a search for lower electronic states, 16 runs (84 to 89 atoms): 50 to 293 s each on 16 vCPUs (AMD EPYC, Intel Xeon).", "r²SCAN+rVV10 relaxation of a molecule in the DFT code, with the learned potential PET-MAD choosing the steps, 3 runs (2 to 5 atoms): 25 to 38 s each on 8 vCPUs (AMD EPYC, Intel Xeon).", "r²SCAN+rVV10 single point of a molecule in the DFT code, with a search for lower electronic states, 3 runs (2 to 5 atoms): 15 to 56 s each on 8 vCPUs (AMD EPYC).", "search for the step's paths with the learned potential PET-MAD and D3(BJ), 3 runs (89 atoms): 1,244 to 3,960 s each on 16 vCPUs (AMD EPYC, Intel Xeon).", "first guesses at the step's saddles with the learned potential PET-MAD and D3(BJ), 3 runs (89 atoms): 171 to 245 s each on 16 vCPUs (AMD EPYC, Intel Xeon).", "searches for saddles and their ends with a learned potential, and not DFT, 8 runs (89 atoms): 8 to 328 s each on one shared H100.", "turning groups about their bonds, with no energies, 2 runs: 2 s each on 4 vCPUs (AMD EPYC).", "checks of the proposed structures with the learned potential PET-MAD and D3(BJ), 2 runs (89 atoms): 74 to 82 s each on 8 vCPUs (AMD EPYC).", "r²SCAN+rVV10 search for saddles and their ends in the DFT code, with the learned potential PET-MAD choosing the steps, 2 runs (89 atoms): 982 to 3,275 s each on 32 vCPUs (AMD EPYC, Intel Xeon).", "rev-vdW-DF2 single point of a molecule in the DFT code, with a search for lower electronic states, 3 runs (2 to 5 atoms): 13 to 80 s each on 8 vCPUs (AMD EPYC, Intel Xeon).", "optB88-vdW single point of a molecule in the DFT code, with a search for lower electronic states, 3 runs (2 to 5 atoms): 12 to 38 s each on 8 vCPUs (AMD EPYC, Intel Xeon).", "HSE06-D3(BJ) single point of a molecule in the DFT code, with a search for lower electronic states, 3 runs (2 to 5 atoms): 13 to 42 s each on 8 vCPUs (AMD EPYC, Intel Xeon).", "ωB97M-V single point of a molecule in the DFT code, with a search for lower electronic states, 3 runs (2 to 5 atoms): 32 to 156 s each on 8 vCPUs (AMD EPYC, Intel Xeon).", "rev-vdW-DF2 single point, with a search for lower electronic states, 2 runs (84 to 89 atoms): 33 to 116 s each on 16 vCPUs (AMD EPYC, Intel Xeon).", "optB88-vdW single point, with a search for lower electronic states, 2 runs (84 to 89 atoms): 45 to 119 s each on 16 vCPUs (AMD EPYC, Intel Xeon).", "HSE06-D3(BJ) single point, with a search for lower electronic states, 2 runs (84 to 89 atoms): 248 to 401 s each on 16 vCPUs (AMD EPYC, Intel Xeon).", "ωB97M-V single point, with a search for lower electronic states, 2 runs (84 to 89 atoms): 2,277 to 3,301 s each on 16 vCPUs (Intel Xeon).", "rev-vdW-DF2 single points on 4 structures in the DFT code, with a search for lower electronic states (89 atoms): 190 s on 16 vCPUs (AMD EPYC).", "optB88-vdW single points on 4 structures in the DFT code, with a search for lower electronic states (89 atoms): 276 s on 16 vCPUs (Intel Xeon).", "HSE06-D3(BJ) single points on 4 structures in the DFT code, with a search for lower electronic states (89 atoms): 1,689 s on 16 vCPUs (AMD EPYC).", "ωB97M-V single points on 4 structures in the DFT code, with a search for lower electronic states (89 atoms): 10,813 s on 16 vCPUs (AMD EPYC).", "rev-vdW-DF2 single points on 5 structures in the DFT code, with a search for lower electronic states (89 atoms): 228 s on 16 vCPUs (AMD EPYC).", "optB88-vdW single points on 5 structures in the DFT code, with a search for lower electronic states (89 atoms): 274 s on 16 vCPUs (AMD EPYC).", "HSE06-D3(BJ) single points on 5 structures in the DFT code, with a search for lower electronic states (89 atoms): 5,413 s on 16 vCPUs (Intel Xeon).", "ωB97M-V single points on 5 structures in the DFT code, with a search for lower electronic states (89 atoms): 16,778 s on 16 vCPUs (Intel Xeon).", "r²SCAN+rVV10 force constants by finite differences in the DFT code, 5 runs (84 to 89 atoms): 102 to 1,494 s each on 16 vCPUs (AMD EPYC, Intel Xeon).", "r²SCAN+rVV10 force constants by finite differences in the DFT code, 2 runs (5 atoms): 136 to 225 s each on 8 vCPUs (Intel Xeon)."]}